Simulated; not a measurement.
{"material": "amorphous Ge₃₄Se₄₂Te₂₄", "nominal_atomic_percent": {"Ge": 34.0, "Se": 42.0, "Te": 24.0}, "how_its_cells_were_made": "A learned potential (a NEP) cooled 6 melts of about 100 atoms (starting temperature 1200 K) at 0.7 K/ps, under 0.3 GPa, and another, PET-MAD, annealed them. VASP, in r²SCAN+rVV10 without spin, then relaxed each glass's atoms and volume at 0 K. The melts were cooled under a load, which was chosen to bring six trial glasses near their measured densities. So fast a quench leaves more disorder than a real glass has, and the composition may really crystallise or unmix.", "cell": "Number 5 of 6. One cell's values scatter about the glass's.", "atoms_in_the_cell": {"Ge": 34, "Se": 42, "Te": 24}, "structure": {"method": "A learned potential's quench, last relaxed in r²SCAN+rVV10 by our DFT code.", "cubic_cell_side_angstrom": 14.651, "positions_angstrom": {"Ge": [[11.9, 11.22, 4.87], [6.93, 2.75, 14.23], [3.54, 0.14, 4.3], [4.98, 10.17, 7.51], [12.35, 7.6, 5.27], [9.79, 13.72, 6.27], [5.17, 9.04, 3.66], [9.38, 5.97, 4.64], [7.04, 3.99, 10.77], [9.42, 3.18, 2.3], [6.28, 12.61, 4.09], [10.67, 1.25, 8.4], [13.71, 8.02, 11.23], [6.37, 10.83, 12.08], [0.46, 0.47, 9.65], [2.4, 9.11, 1.28], [13.52, 10.72, 12.72], [4.7, 8.11, 10.84], [1.76, 3.4, 3.62], [6.2, 6.86, 12.51], [0.83, 5.9, 0.96], [11.76, 13.25, 10.76], [10.51, 14.4, 2.86], [5.13, 0.07, 10.45], [4.09, 1.85, 12.12], [13.4, 13.18, 7.93], [0.17, 14.07, 13.65], [3.02, 14.6, 7.75], [2.9, 7.77, 8.03], [4.83, 12.26, 0.75], [9.58, 4.82, 0.42], [12.38, 5.41, 13.81], [11.53, 13.19, 14.28], [0.7, 5.51, 6.21]], "Se": [[12.41, 13.19, 3.61], [0.97, 0.96, 7.24], [8.66, 14.62, 8.12], [13.62, 5.7, 11.77], [11.92, 0.22, 6.5], [2.67, 10.21, 7.39], [10.78, 3.73, 13.32], [10.25, 12.51, 12.4], [13.74, 4.3, 0.79], [14.22, 5.45, 8.33], [4.19, 10.37, 11.37], [2.49, 7.28, 10.39], [7.82, 2.11, 12.11], [9.79, 11.38, 5.96], [7.81, 1.63, 1.47], [8.04, 6.1, 11.07], [8.33, 3.86, 4.33], [11.73, 0.97, 10.5], [8.63, 14.58, 4.34], [1.26, 1.8, 1.95], [7.24, 5.06, 0.06], [11.67, 5.56, 4.29], [3.56, 13.0, 6.02], [4.68, 2.14, 14.45], [4.76, 1.41, 8.32], [0.09, 7.63, 5.25], [0.76, 9.39, 12.21], [11.66, 9.21, 3.63], [2.45, 5.42, 2.64], [14.06, 12.75, 11.45], [11.43, 1.92, 2.65], [11.81, 9.31, 11.85], [12.69, 0.58, 14.02], [5.47, 8.0, 8.43], [11.49, 11.91, 8.9], [2.87, 9.44, 3.65], [13.1, 11.47, 0.3], [9.62, 13.24, 1.01], [5.03, 14.07, 2.36], [14.48, 3.67, 5.01], [6.29, 10.02, 5.51], [8.79, 7.01, 6.65]], "Te": [[6.23, 12.3, 8.39], [4.11, 7.49, 14.59], [1.45, 1.98, 12.91], [1.08, 14.44, 3.5], [10.21, 3.8, 8.19], [7.52, 3.34, 8.3], [8.42, 7.57, 2.79], [2.16, 5.97, 13.41], [7.63, 9.0, 13.39], [2.38, 11.56, 0.31], [3.28, 5.52, 6.43], [14.56, 8.31, 1.39], [10.78, 7.11, 0.36], [5.91, 6.58, 3.35], [11.16, 7.79, 7.59], [0.91, 2.98, 10.42], [14.12, 11.28, 6.14], [7.95, 10.94, 10.01], [14.15, 8.03, 8.59], [2.74, 13.42, 10.06], [4.49, 4.27, 11.0], [3.86, 2.81, 4.99], [6.08, 13.16, 13.26], [6.55, 10.67, 2.02]]}}, "density": {"method": "The volume that VASP's r²SCAN+rVV10 gave after the learned potential's quench.", "known_error": "It was about 4% under the measured density in 32 chalcogenide glasses and films.", "g_per_cm3": 4.67}, "thermal_conductivity": {"method": "Calculated by the harmonic theory of Allen and Feldman, in r²SCAN+rVV10 without spin, by our plane-wave PAW DFT code. That relaxed the cell's atoms again at its volume, to 0.003 eV/Å, and found its force constants by perturbation theory, at 300 eV and Γ. They were interpolated to 4×4×4 wavevectors. The long-ranged forces of the Born charges are left out in this cell, and the levels there are smeared by 0.05 eV. A mode's diffusivity sums its couplings to the others by the heat flux, and we gave that sum's delta function a Gaussian's standard deviation of 0.36 meV, which is four spacings of the lower half of the modes. The modes have Bose–Einstein statistics, and the structure is frozen at every temperature. Anharmonicity, the long free paths of sound waves, any electrons' heat and a film's interfaces are left out.", "known_error": "It usually reads low, and it failed its check on changes. For about 35 chalcogenide glasses and films at room temperature, it gave a median of about 0.75 of the measured value, and 0.6 to 1.15 for eight in ten. Most bulk selenides read about 0.7, as did Ge₂Sb₂Te₅, the best-measured film, while one laboratory's films and two Te-rich glasses mostly read high. It followed the changes among bulk Ge–Ga–Se glasses, but among like tellurides it did worse than assuming none. Other temperatures are unchecked, and many such glasses soften or crystallise below 600 K.", "at_300_k_w_per_m_k": 0.137, "along_x_y_and_z_at_300_k_w_per_m_k": [0.108, 0.136, 0.168], "by_temperature_w_per_m_k": {"100 K": 0.126, "150 K": 0.133, "200 K": 0.135, "250 K": 0.137, "300 K": 0.137, "400 K": 0.138, "500 K": 0.139, "600 K": 0.139}, "notes_on_the_results": {"cautions": ["Its response to a field was very uneven, or off by over 10% by the program's estimate, so it was run again without the field."]}}, "run_times": ["r²SCAN+rVV10 relaxation, perturbation theory with a field and Allen–Feldman sums in our DFT code (100 atoms): 1,126 s on 16 vCPUs (AMD EPYC).", "r²SCAN+rVV10 relaxation, perturbation theory and Allen–Feldman sums in our DFT code (100 atoms): 919 s on 16 vCPUs (AMD EPYC)."]}